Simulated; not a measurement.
{"formula": "C5H6Br2S5", "space_group": "P-1", "property": "band gap under pressure", "method": {"name": "r²SCAN+rVV10, from cells of slightly less and more volume with the shape and atoms relaxed, at 0 K", "program": "dft", "known_error": "In our tests of r²SCAN on nine mostly stiff crystals without moments, the gap's dE/d ln V was on average 1.0 eV from the measured one and its dE/dP 7 meV per GPa, though a soft crystal's error per GPa can be many times that."}, "caution": "Some of these results are doubtful; see the notes after them.", "values": {"gap_slope_with_pressure_meV_per_GPa": null, "gap_slope_with_log_volume_eV": null, "least_direct_gap_slope_with_log_volume_eV": null, "hydrostatic_bulk_modulus_GPa": null}, "structure": {"cell": {"a": 6.886, "b": 8.259, "c": 10.577, "alpha": 68.6, "beta": 86.91, "gamma": 89.29}, "sites": [["C", "2i", 0.0834, 0.2481, 0.4978], ["C", "2i", 0.2499, 0.0027, 0.9933], ["C", "2i", 0.2813, 0.131, 0.7326], ["C", "2i", 0.2914, 0.9549, 0.7662], ["C", "2i", 0.3074, 0.6326, 0.7442], ["H", "2i", 0.0354, 0.6766, 0.4799], ["H", "2i", 0.0486, 0.1098, 0.5396], ["H", "2i", 0.1143, 0.2876, 0.3886], ["H", "2i", 0.1606, 0.6038, 0.7912], ["H", "2i", 0.3302, 0.57, 0.6699], ["H", "2i", 0.4173, 0.5872, 0.8197], ["S", "2i", 0.2303, 0.9749, 0.1641], ["S", "2i", 0.2519, 0.201, 0.8675], ["S", "2i", 0.2683, 0.8311, 0.939], ["S", "2i", 0.3057, 0.2873, 0.5686], ["S", "2i", 0.3372, 0.8613, 0.6459], ["Br", "2i", 0.2174, 0.291, 0.1222], ["Br", "2i", 0.2419, 0.6516, 0.245]], "relaxed_in": "r²SCAN+rVV10", "starting_structure": "a measured one from the Crystallography Open Database"}, "ground_state": {"method": "r²SCAN+rVV10", "program": "dft", "energy_above_hull_meV_per_atom": 149, "band_gap_eV": 1.61, "magnetic_order": "none"}, "notes_on_the_results": {"notes": ["Under pressure the cell's shape doesn't follow smoothly, so the numbers that follow may be far off, and don't count as results. With 2% less and more volume (steps of 0.02 in ln V), and the shape and atoms relaxed, the pressure changes by +0.23 and −0.09 GPa, which is a bulk modulus of 8.0 GPa. Each 1% of volume changes a by 0.51%, b by 0.28% and c by 0.11%, and the angles too. The r²SCAN+rVV10 gap changes by −29 meV when squeezed and by +48 meV when stretched. Those make no single slope. The squeezed side alone gives a dE/d ln V of 1.46 eV and the stretched side 2.41, and neither counts as a result. The least direct gap changes by −29 meV when squeezed and by +53 meV when stretched. Those make no single slope. The squeezed side alone gives a dE/d ln V of 1.45 eV and the stretched side 2.63, and neither counts as a result.", "The remaining notes are on the crystal's structure and ground state.", "In our tests on crystals of molecules, so narrow a gap in r²SCAN+rVV10 was typically 25 to 40% narrower than HSE06's, which may itself be too narrow."]}, "run_times": {"this_property": ["r²SCAN+rVV10 relaxation in a fixed cell, 11 runs (36 atoms, 72 k-points): from 26 s to 3.0 min (both of those: 8 steps) on 16 vCPUs, summing to 17 min.", "r²SCAN+rVV10 single point with band energies, 3 runs (36 atoms, 24 k-points): from 19 s (bands at 57 k-points) to 31 s (bands at 81 k-points) on 16 vCPUs (Intel Xeon), summing to 73 s.", "Together these used 4.9 vCPU-hours."]}}